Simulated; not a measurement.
{"formula": "CsNbSBr4", "space_group": "C2", "property": "electric field gradients and quadrupole couplings", "method": {"name": "r²SCAN+rVV10", "program": "dft", "known_error": "In our tests on 74 crystals, 83 quadrupole couplings of various elements lay typically 10% from the measured ones, and within 25% four times in five, though small ones can be far off."}, "notes": ["The gradients are for atoms at rest. Vzz is the tensor's principal value of largest size. A coupling is the size of eQVzz/h, for the isotope's tabulated quadrupole moment Q (Stone, IAEA, INDC(NDS)-0833, 2021). A site's number counts its element's sites in the structure's order.", "The remaining notes are on the crystal's structure and ground state.", "The gap of a halide in r²SCAN+rVV10 is typically 25 to 35% too narrow, by our tests."], "caution": "Some of these results are doubtful; see the notes after them.", "structure": {"cell": {"a": 11.919, "b": 5.409, "c": 7.453, "beta": 110.03}, "sites": [["Cs", "2a", 0, 0, 0], ["Nb", "2b", 0, 0.4113, 0.5], ["S", "2b", 0, 0.0142, 0.5], ["Br", "4c", 0.152, 0.5076, 0.3429], ["Br", "4c", 0.1605, 0.5091, 0.8207]], "relaxed_in": "r²SCAN+rVV10", "starting_structure": "a calculated one, made by putting other elements into a structure from the Materials Project or the Crystallography Open Database and relaxing it with the learned potential PET-OMat"}, "values": {"sites": {"Cs": {"Vzz_1e21_V_per_m2": 1.28, "asymmetry": 0.09, "isotope": "133Cs", "quadrupole_coupling_size_MHz": 0.106, "highest_NQR_line_MHz": 0.023}, "Nb": {"Vzz_1e21_V_per_m2": -3.05, "asymmetry": 0.82, "isotope": "93Nb", "quadrupole_coupling_size_MHz": 23.6, "highest_NQR_line_MHz": 3.71}, "S": {"Vzz_1e21_V_per_m2": -3.12, "asymmetry": 0.32, "isotope": "33S", "quadrupole_coupling_size_MHz": 5.23, "highest_NQR_line_MHz": 2.66}, "Br1": {"Vzz_1e21_V_per_m2": 20.5, "asymmetry": 0.06, "Vzz_axis": "towards a neighbouring Nb", "isotope": "79Br", "quadrupole_coupling_size_MHz": 153, "highest_NQR_line_MHz": 76.7}, "Br2": {"Vzz_1e21_V_per_m2": 22.1, "asymmetry": 0.08, "Vzz_axis": "towards a neighbouring Nb", "isotope": "79Br", "quadrupole_coupling_size_MHz": 165, "highest_NQR_line_MHz": 82.6}}}, "ground_state": {"method": "r²SCAN+rVV10", "program": "dft", "energy_above_hull_meV_per_atom": 27, "magnetic_order": "none"}, "notes_on_the_results": {"notes": ["By Löwdin's projections, Br1's p orbital along the axis of Vzz holds 1.65 electrons, and the two across it 1.81 each on average; Br2's p orbital along the axis of Vzz holds 1.64 electrons, and the two across it 1.83 each on average. These counts move charge from anions to cations, so they compare only between sites with like neighbours, and to about 0.03 electron. In our tests an imbalance of under 0.2 electron followed the gradient poorly.", "Where the asymmetry is near 1, Vzz's sign and axis say little.", "The remaining notes are on the crystal's structure and ground state.", "The crystal's strongest bonds, judged by their lengths, formed layers before its relaxation, and now form a three-dimensional network."]}, "run_times": {"this_property": ["r²SCAN+rVV10 single point with electric field gradients (7 atoms, 200 k-points): 37 s on 4 vCPUs (Intel Xeon).", "r²SCAN+rVV10 single point (7 atoms, 200 k-points): 49 s on 4 vCPUs (Intel Xeon).", "Together these used 5.7 vCPU-minutes."]}}